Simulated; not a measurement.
{"formula": "Zn2TeSe", "space_group": "R3m", "property": "point defect", "of": {"defect": "interstitial H"}, "method": {"name": "HSE06 supercell at one k-point, with the atoms held where r²SCAN+rVV10 left them after a search in PBEsol, and corrected for its size", "program": "VASP 6.6.1, with our DFT code for the band gap and the permittivities, and pydefect 0.10.1 for the correction", "known_error": "Hydrogen's levels were 0.09 eV from measured ones on average in eight semiconductors."}, "notes": ["Charges from +1 to −1 were calculated, in a supercell of 48 atoms whose images lie 11.0 Å apart. There, at one mean-value k-point, away from Γ, VASP relaxed eleven defect structures with PBEsol, and then, with r²SCAN+rVV10, the best at each charge that the defect held. A relaxation stops, often at its first step in the second functional, once it is predicted to gain under 4 meV more in the first or 8 meV in the second, and that gain is counted. One that runs out of steps may have up to 50 meV left. The size correction (after Kumagai and Oba) uses a static permittivity of 10.0 to 10.2 by axis.", "Only its likeliest places were calculated, so a lower one may have been missed. Only the nearest neighbours are listed, so longer bonds may be left out.", "The remaining notes are on the crystal's structure and ground state.", "Without spin–orbit coupling, a narrow gap in r²SCAN+rVV10 of a compound of Sb, Te, Hg or Tl can be too wide as well as too narrow.", "With spin–orbit coupling a gap in r²SCAN+rVV10 is usually too narrow, so it needn't be nearer the real one than the gap without."], "caution": "The crystal's structure or ground state is in some doubt; see the notes after the results.", "structure": {"cell": {"a": 4.151, "c": 20.311}, "sites": [["Zn", "3a", 0, 0, 0], ["Zn", "3a", 0, 0, 0.4894], ["Te", "3a", 0, 0, 0.6189], ["Se", "3a", 0, 0, 0.1201]], "relaxed_in": "r²SCAN+rVV10", "starting_structure": "a calculated one from the Materials Project"}, "values": {"host_band_gap_eV": 1.55, "stable_charges": [1, -1], "transition_levels": [{"charges": "+1/-1", "above_valence_band_eV": 0.96, "below_conduction_band_eV": 0.59}]}, "ground_state": {"method": "r²SCAN+rVV10", "program": "our DFT code", "energy_above_hull_meV_per_atom": 31, "magnetic_order": "none"}, "notes_on_the_results": {"notes": ["VASP then ran HSE06 on four of the defect's structures and on the perfect cell, with the atoms held. Those are the states that were stable in r²SCAN or might become so, and the hybrid hasn't tested any other charge. The valence-band top is the perfect cell's highest level, moved by r²SCAN's step from its k-point to the true top, and the gap of 1.5 eV is HSE06's by our DFT code. These values leave out spin–orbit coupling, which narrows the ground state's gap by 0.26 eV.", "As the Fermi level rises through the gap, the defect's charge goes from +1 to −1. (+1/−1) lies 0.96 eV above the valence-band top and 0.59 eV below the conduction-band bottom. It takes more than one electron at once (negative U), and there the charge 0 lies 0.57 eV higher by a hydrogen-like estimate.", "Counting from the valence-band top, the study from r²SCAN+rVV10's energies, in the same gap, has (+1/−1) at 0.83 eV.", "At a charge of +1, it has 1 Se at 1.49 Å, and one Zn atom has moved 0.8 Å away from it. At a charge of −1, it has 2 Zn at 1.67 to 1.79 Å.", "The remaining notes are on the crystal's structure and ground state.", "Another structure of this formula, one from Alexandria in space group I-42d, lies 17 meV per atom below the crystal."]}, "run_times": {"this_property": ["Our DFT code, r²SCAN single point, 2 runs (4 atoms): 4 s (108 k-points) and 7 s (392 k-points) on 4 vCPUs.", "Our DFT code, r²SCAN single point with band energies, 3 runs (4 atoms): from 5 s (108 k-points, bands at 68 k-points) to 9 s (108 k-points, bands at 3 k-points) on 4 vCPUs, summing to 19 s.", "Our DFT code, HSE06 single point (4 atoms, 196 k-points): 26 s on 16 vCPUs (Intel Xeon).", "Our DFT code, r²SCAN DFPT Γ-point phonons, permittivity and Born charges with their ground state (4 atoms, 256 k-points, 864-point k-mesh for the density and further k-points of its own for the field's response): 2.5 min on 4 vCPUs (Intel Xeon Platinum 8488C).", "pydefect, finite-size charge corrections, 17 runs: 2 to 3 s each on 4 vCPUs, summing to 37 s.", "Its runs, timed or not, include those on the perfect crystal, and the semilocal search for the defect's structures."]}}